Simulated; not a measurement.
{"formula": "Pr2Co15Al2", "space_group": "R-3m", "property": "electric field gradients and quadrupole couplings", "method": {"name": "r²SCAN", "program": "our DFT code", "known_error": "In our tests on 74 crystals, none a known magnet or with a U, 83 quadrupole couplings lay typically 10% from the measured ones, but small ones can be far off, and in four salts with nearly degenerate d orbitals Fe's Mössbauer splittings were mostly 1.6 to 3 times too large."}, "notes": ["The gradients are for atoms at rest. Vzz is the tensor's principal value of largest size. A coupling is the size of eQVzz/h, for the isotope's tabulated quadrupole moment Q (Stone, IAEA, INDC(NDS)-0833, 2021). A site's number counts its element's sites in the structure's order.", "The gradients are those of the magnetic state, whose order, uneven filling of the orbitals or slight distortion can give a site a gradient or an asymmetry that the structure's symmetry forbids. Where it makes a site's atoms differ, the largest is given. An NQR line leaves out the hyperfine field of that order, which would split it.", "In our tests on five metals of lanthanides with 4f in the core, each relaxed in both codes, our DFT code's and VASP's gradients at atoms other than the lanthanide and Pt differed by up to a quarter, and small ones and their asymmetries by more.", "Any hyperfine field from the 4f moments of Pr is left out.", "The remaining notes are on the crystal's structure and ground state.", "Pr is calculated as trivalent, with its 4f electrons held in the core, so their moment and levels are left out. Its PAW file is pslibrary's, regenerated with an added f projector that was set by agreement with VASP.", "r²SCAN puts the magnetic metals Cr, Fe and Co too low in energy beside many of their compounds, so one that has been made can seem unstable, most of all where that element is among its competing phases.", "r²SCAN can give a metal moments that are too large, or that the real one lacks, and can choose the wrong order."], "caution": "Some of these results are doubtful; see the notes after them.", "structure": {"cell": {"a": 8.404, "c": 12.39}, "sites": [["Pr", "6c", 0, 0, 0.3533], ["Co", "9d", 0.5, 0, 0.5], ["Co", "18f", 0.2806, 0, 0], ["Co", "18h", 0.1656, 0.8344, 0.1821], ["Al", "6c", 0, 0, 0.1039]], "relaxed_in": "r²SCAN", "starting_structure": "a calculated one from the Materials Project"}, "values": {"sites": {"Pr": {"Vzz_1e21_V_per_m2": null}, "Co1": {"Vzz_1e21_V_per_m2": 4.24, "asymmetry": 0.84, "isotope": "59Co", "quadrupole_coupling_size_MHz": 43.1, "highest_NQR_line_MHz": 8.53}, "Co2": {"Vzz_1e21_V_per_m2": -3.5, "asymmetry": 0.23, "isotope": "59Co", "quadrupole_coupling_size_MHz": 35.6, "highest_NQR_line_MHz": 7.58}, "Co3": {"Vzz_1e21_V_per_m2": 3.92, "asymmetry": 0.28, "isotope": "59Co", "quadrupole_coupling_size_MHz": 39.8, "highest_NQR_line_MHz": 8.45}, "Al": {"Vzz_1e21_V_per_m2": 0.62, "asymmetry": 0.0, "Vzz_axis": "along c (towards a neighbouring Al)", "isotope": "27Al", "quadrupole_coupling_size_MHz": 2.21, "highest_NQR_line_MHz": 0.663}}}, "ground_state": {"method": "r²SCAN", "program": "our DFT code", "energy_above_hull_meV_per_atom": 61, "magnetic_order_without_4f_moments": "ferromagnetic"}, "notes_on_the_results": {"notes": ["In 10²¹ V/m², Vzz comes out as +6.03 (asymmetry 0.00) at Pr. That isn't given as a value, since the 4f electrons are frozen as a round shell, which leaves out their own gradient.", "By Löwdin's projections, Al's p orbital along the axis of Vzz holds 0.85 electrons, and the two across it 0.91 each on average. These counts move charge from anions to cations, so they compare only between sites with like neighbours, and to about 0.03 electron. In our tests an imbalance of under 0.2 electron followed the gradient poorly.", "At Co1, Co2 and Co3, a coarser mesh of k-points may change the gradient by up to a quarter, or by 0.04 × 10²¹ V/m² where it is small.", "Where the asymmetry is near 1, Vzz's sign and axis say little."]}, "run_times": {"this_property": ["Our DFT code, r²SCAN single point with electric field gradients, 2 runs (19 atoms, spin-polarised): 73 s (400 k-points) and 2.0 min (864 k-points) on 16 vCPUs (AMD EPYC).", "Our DFT code, r²SCAN single point (19 atoms, 400 k-points, spin-polarised): 77 s on 16 vCPUs (AMD EPYC).", "Together these used 72 vCPU-minutes."]}}